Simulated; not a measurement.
{"formula": "CaGeO3", "space_group": "C2/c", "property": "band gap", "method": {"name": "HSE06, without phonons or spin–orbit coupling, but for the values that name the coupling", "program": "dft", "known_error": "In our tests on crystals other than halides to which it gave 4 to 6 eV, HSE06 missed 14 measured band gaps by 0.4 eV on average, nearly always too narrow, and 28 edges of absorption by as much, either way."}, "notes": ["HSE06's band edges were sought on its k-mesh, at points where the ground state's bands lie at or near their edges, and where its own levels pointed to a narrower gap. So a place that symmetry doesn't fix is usually taken from those bands, and is only rough.", "Coordinates of k are in the reciprocal axes of the conventional cell."], "structure": {"cell": {"a": 11.96, "b": 6.927, "c": 10.952, "beta": 110.77}, "sites": [["Ca", "4c", 0.25, 0.25, 0], ["Ca", "8f", 0.0858, 0.2445, 0.4993], ["Ge", "4e", 0, 0.854, 0.25], ["Ge", "8f", 0.1345, 0.4468, 0.2451], ["O", "4e", 0, 0.3375, 0.25], ["O", "8f", 0.0534, 0.0539, 0.9045], ["O", "8f", 0.1223, 0.2953, 0.7483], ["O", "8f", 0.1249, 0.4043, 0.0869], ["O", "8f", 0.233, 0.3988, 0.3985]], "relaxed_in": "r²SCAN", "starting_structure": "a calculated one from the Alexandria database"}, "values": {"band_gap_eV": 5.14, "gap_type": "indirect", "valence_top_at": "near k = (0.12, 0, 0.23)", "conduction_bottom_at": "Γ", "least_direct_gap_eV": 5.19, "least_direct_gap_at": "Γ", "band_gap_with_spin_orbit_eV": 5.14}, "ground_state": {"method": "r²SCAN", "program": "dft", "energy_above_hull_meV_per_atom": 39, "band_gap_eV": 3.99, "magnetic_order": "none"}, "notes_on_the_results": {"notes": ["At their nearest, the two edges' k-points lie 0.18 Å⁻¹ apart.", "Spin–orbit coupling doesn't change the gap in r²SCAN on this structure, and so is taken not to change HSE06's.", "The remaining notes are on the crystal's structure and ground state.", "The crystal lies 39 meV per atom above another structure of this formula, one from the Materials Project in space group I4_1/a."]}, "run_times": {"this_property": ["HSE06 single point with band energies (30 atoms, 15 k-points, bands at 6 k-points): 23 s on 16 vCPUs (AMD EPYC).", "r²SCAN+SOC single point with band energies (30 atoms, 24 k-points, with a search for the band edges over many further k-points): 36 s on 16 vCPUs (AMD EPYC).", "Together these used 16 vCPU-minutes.", "Of these, the runs added for a study of the band edges with spin–orbit coupling (methods run: r²SCAN+SOC) used 9.6 vCPU-minutes.", "A calculation may also rest on runs that weren't added for it."]}}